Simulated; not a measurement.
{"formula": "C18H30N4O8S2", "space_group": "P-1", "property": "relaxed structure and formation energy", "method": {"name": "r²SCAN+rVV10", "program": "dft", "known_error": "On molecular and organic crystals with hydrogen in our tests, none with a Hubbard U, it put 14 formation energies 0.1 eV per atom below their measured enthalpies, and made volumes 5% too small, on average. Its competing phases and elements may have used any of our builds. Put on one zero, their energies agreed within 0.13 meV per atom in nine of ten, but about one magnetic run in fifty ended in another state."}, "notes": ["The hull is built from a list of measured and predicted phases of these elements, in the same method. Most of those were relaxed by a learned potential and then loosely by DFT, which in a few left the potential's cell as it was.", "The formation energy leaves out zero-point energy, which matters with so much hydrogen, and in our tests those of compounds rich in N–H bonds lay 0.06 to 0.19 eV per atom below their measured enthalpies.", "The cohesive energy is relative to free atoms, and not to free molecules.", "An organic compound can lie far above the hull and still keep, since its bonds change only over high barriers.", "The groups are judged by their atoms' distances, and leave out bonds to metals.", "A label such as C1 counts that element's sites, in the structure's order.", "The formation energy is relative to graphite, H₂ molecules, O₂ molecules, N₂ molecules and orthorhombic S₈.", "Our list of phases has no other structure of this formula, so none was compared.", "In a crystal of molecules, the gap in r²SCAN+rVV10 was typically 35 to 45% narrower than by G₀W₀ in our tests."], "structure": {"cell": {"a": 5.159, "b": 9.031, "c": 12.44, "alpha": 101.04, "beta": 91.8, "gamma": 103.68}, "sites": [["C", "2i", 0.038, 0.477, 0.4417], ["C", "2i", 0.0552, 0.0584, 0.757], ["C", "2i", 0.0755, 0.4354, 0.6348], ["C", "2i", 0.1089, 0.6777, 0.9136], ["C", "2i", 0.1452, 0.3904, 0.0503], ["C", "2i", 0.1739, 0.6118, 0.8144], ["C", "2i", 0.2371, 0.5878, 0.2221], ["C", "2i", 0.2827, 0.8215, 0.9835], ["C", "2i", 0.3526, 0.0556, 0.4007], ["H", "2i", 0.0055, 0.6894, 0.392], ["H", "2i", 0.05, 0.2795, 0.3479], ["H", "2i", 0.0507, 0.1771, 0.7527], ["H", "2i", 0.1409, 0.0591, 0.8382], ["H", "2i", 0.1698, 0.0108, 0.6929], ["H", "2i", 0.1814, 0.9166, 0.9929], ["H", "2i", 0.198, 0.092, 0.4496], ["H", "2i", 0.258, 0.5093, 0.4425], ["H", "2i", 0.2933, 0.462, 0.6352], ["H", "2i", 0.3606, 0.9367, 0.4032], ["H", "2i", 0.3618, 0.6579, 0.7818], ["H", "2i", 0.3291, 0.8055, 0.0661], ["H", "2i", 0.4701, 0.8572, 0.9467], ["H", "2i", 0.4791, 0.5747, 0.0941], ["H", "2i", 0.4532, 0.8628, 0.5735], ["O", "2i", 0.0621, 0.6854, 0.5939], ["O", "2i", 0.2283, 0.3393, 0.9618], ["O", "2i", 0.2554, 0.2248, 0.2591], ["O", "2i", 0.389, 0.702, 0.2814], ["N", "2i", -0.0096, 0.5163, 0.2526], ["N", "2i", 0.2984, 0.5217, 0.1206], ["S", "2i", 0.2802, 0.0608, 0.26]], "relaxed_in": "r²SCAN+rVV10", "before_relaxation": {"source": "a measured one from the Crystallography Open Database", "space_group": "P-1", "cell": {"a": 5.224, "b": 9.313, "c": 12.558, "alpha": 101.76, "beta": 91.68, "gamma": 105}, "sites": [["C", "2i", 0.0354, 0.4762, 0.4419], ["C", "2i", 0.0473, 0.0572, 0.7556], ["C", "2i", 0.0671, 0.4388, 0.6338], ["C", "2i", 0.1047, 0.6764, 0.9111], ["C", "2i", 0.1418, 0.393, 0.0533], ["C", "2i", 0.1659, 0.6124, 0.8121], ["C", "2i", 0.2375, 0.5828, 0.224], ["C", "2i", 0.2859, 0.8195, 0.9831], ["C", "2i", 0.343, 0.059, 0.4014], ["H", "2i", 0.0127, 0.6722, 0.3923], ["H", "2i", 0.0404, 0.2875, 0.3625], ["H", "2i", 0.0459, 0.1571, 0.7423], ["H", "2i", 0.1197, 0.0692, 0.8308], ["H", "2i", 0.1583, 0.012, 0.7047], ["H", "2i", 0.1935, 0.8998, 0.9959], ["H", "2i", 0.2152, 0.0999, 0.4453], ["H", "2i", 0.2337, 0.5034, 0.4429], ["H", "2i", 0.2626, 0.4592, 0.6332], ["H", "2i", 0.3254, 0.9539, 0.408], ["H", "2i", 0.333, 0.6569, 0.7883], ["H", "2i", 0.3342, 0.7979, 0.0531], ["H", "2i", 0.4474, 0.8533, 0.9469], ["H", "2i", 0.4578, 0.5665, 0.1016], ["H", "2i", 0.4761, 0.8785, 0.5723], ["O", "2i", 0.0597, 0.6814, 0.5925], ["O", "2i", 0.225, 0.3443, 0.964], ["O", "2i", 0.2582, 0.2194, 0.2638], ["O", "2i", 0.3958, 0.6966, 0.2818], ["N", "2i", 0.0003, 0.5131, 0.2556], ["N", "2i", 0.3044, 0.5218, 0.1231], ["S", "2i", 0.2785, 0.0623, 0.264]]}}, "values": {"formation_energy_eV_per_atom": -0.365, "energy_above_hull_meV_per_atom": 170, "cohesive_energy_eV_per_atom": 4.51, "band_gap_eV": 3.36, "gap_is_direct": false, "least_direct_gap_eV": 3.45, "density_g_per_cm3": 1.49, "volume_Å3_per_atom": 8.89, "magnetic_order": "none", "covalent_groups_of_non_metals_per_formula_unit": {"C14H18N4O6": 1, "C2H6OS": 2}, "dimensions_of_bonding": 0, "is_polar": false, "nearest_neighbours_Å": {"H–O": 0.99, "H–N": 1.04, "C–H": 1.09, "C–O": 1.23, "C–C": 1.35, "C–N": 1.37, "O–S": 1.52}, "neighbours": {"C1": "1 H at 1.10 Å, 1 O at 1.41 Å and 2 C at 1.52 and 1.53 Å", "C2 and C9": "3 H at 1.09 Å and 1 S at 1.79 Å", "C3": "2 H at 1.09 Å (109° apart), 1 N at 1.46 Å and 1 C at 1.53 Å (N–C–C 110°)", "C4": "3 C (1 at 1.35, 1 at 1.43 and 1 at 1.49 Å)", "C5": "1 O at 1.24 Å, 1 N at 1.38 Å and 1 C at 1.43 Å", "C6": "1 H at 1.09 Å, 1 C at 1.35 Å and 1 N at 1.37 Å (C–C–N 123°)", "C7": "1 O at 1.23 Å and 2 N at 1.37 and 1.38 Å", "C8": "3 H (2 at 1.09 and 1 at 1.10 Å) and 1 C at 1.49 Å", "H1, H3, H4, H5, H6, H7, H8, H9, H10, H11, H12, H13 and H15": "1 C at 1.09 to 1.10 Å", "H2": "1 O at 0.99 Å, facing 1 O at 1.64 Å (O–H···O 175°)", "H14": "1 N at 1.04 Å, facing 1 O at 1.76 Å (N–H···O 175°)", "O1": "1 H at 0.99 Å and 1 C at 1.41 Å", "O2 and O4": "1 C at 1.23 to 1.24 Å", "O3": "1 S at 1.52 Å", "N1": "3 C (1 at 1.37, 1 at 1.38 and 1 at 1.46 Å)", "N2": "1 H at 1.04 Å and 2 C at 1.37 and 1.38 Å (C–N–C 127°)", "S": "1 O at 1.52 Å and 2 C at 1.79 Å"}, "lowest_mixture_of_other_formulas": [{"formula": "H2O", "space_group": "R-3", "share_of_atoms": 0.323, "formation_energy_eV_per_atom": -1.067, "structure_is_from": "the Materials Project"}, {"formula": "C", "share_of_atoms": 0.285}, {"formula": "(NH4)2S", "space_group": "Fm-3m", "share_of_atoms": 0.281, "formation_energy_eV_per_atom": -0.377, "structure_is_from": "OQMD"}, {"formula": "(NH4)2CO3·H2O", "space_group": "Pnma", "share_of_atoms": 0.091, "formation_energy_eV_per_atom": -0.855, "structure_is_from": "OQMD"}, {"formula": "(NH4)2S5", "space_group": "P2_1/c", "share_of_atoms": 0.02, "formation_energy_eV_per_atom": -0.3, "structure_is_from": "the Materials Project"}], "energy_above_that_mixture_meV_per_atom": 170}, "measured": ["Measured at 150 K: a = 5.224 Å, b = 9.313 Å, c = 12.558 Å, α = 101.76°, β = 91.68° and γ = 105.00° (Christensen et al., Organic & Biomolecular Chemistry, 2008; COD 7150808). The relaxed volume is 4.3% smaller. In the measured cell, the relaxed fractional coordinates put every atom but H within 0.09 Å of its measured place, and every H within 0.28 Å. A measured place of H is often rough, above all where it was found with X-rays, which hardly see H and put it too near the atom that it is bonded to."], "notes_on_the_results": {"notes": ["DFT reaches this structure both by itself and after a learned potential has taken the relaxation's first steps. No distortion of lower symmetry was looked for, except any that an order of spins or orbitals brings, so the crystal may be unstable against one.", "The strongest bonds, judged by their lengths, form separate C₁₄H₁₈O₆N₄ and C₂H₆OS groups, and the shortest contact between those is H–O at 1.64 Å. Between atoms other than H it is O–O at 2.63 Å.", "No moments survive from a start with parallel spins.", "The band gap is indirect, from the zone-boundary point k = (0, 0.5, 0) to the zone-boundary point k = (0.5, 0, −0.5). The least direct gap lies at the zone-boundary point k = (0.5, 0, −0.5). Here k is in the reciprocal axes of the conventional cell."]}, "run_times": {"relaxation_and_ground_state": ["The learned potential PET-MAD, first guess at the structure, which DFT may not use (62 atoms): 27 s on 4 vCPUs (Intel Xeon).", "r²SCAN+rVV10 single point, 2 runs (62 atoms, 20 k-points, spin-polarised): 17 to 18 s each on 16 vCPUs (Intel Xeon).", "r²SCAN+rVV10 relaxation, 5 runs (62 atoms): from 12 s (20 k-points, 2 steps) to 75 s (20 k-points, 17 steps) on 16 vCPUs (Intel Xeon), summing to 2.9 min.", "r²SCAN+rVV10 single point with band energies, 2 runs (62 atoms, 20 k-points): 20 s (bands at 52 k-points) and 30 s (bands at 81 k-points) on 16 vCPUs (Intel Xeon).", "Together these used 71 vCPU-minutes."]}}